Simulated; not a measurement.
{"formula": "ZnB3O4(OH)3", "space_group": "P2_1/c", "property": "effective masses", "method": {"name": "r²SCAN without spin–orbit coupling or phonons, as the bare bands' conductivity masses, averaged over each edge's carriers at 300 K", "program": "The DFT code and BoltzTraP2 26.3.1", "known_error": "We have no test on bands as narrow as its holes', whose masses depend strongly on the functional, and whose real carriers often hop as small polarons, while in our tests the electrons' masses of 12 semiconductors were 8% off HSE06's."}, "notes": ["A carrier's mass is the harmonic mean over directions.", "The distance to the next band is the least at one k-point, among the states within 0.1 eV of the edge.", "The remaining notes are on the crystal's structure and ground state.", "The gap in r²SCAN is typically 20 to 30% too narrow, by our tests."], "values": {"electron_mass_mₑ": 0.58, "electron_masses_by_direction_mₑ": {"at 13° from c": 0.6, "across that direction": 0.56}, "electron_density_of_states_mass_mₑ": 0.57, "effective_density_of_conduction_states_at_300_K_per_cm3": 1.1e+19, "conduction_bottom_at": "Γ", "distance_to_the_next_conduction_band_eV": 1.33, "hole_mass_mₑ": 8.0, "hole_masses_by_direction_mₑ": {"along b": 4.8, "at 19° from c": 8.0, "at 19° from the normal to the bc plane": 22}, "hole_density_of_states_mass_mₑ": 8.2, "effective_density_of_valence_states_at_300_K_per_cm3": 5.9e+20, "valence_top_at": "Γ", "distance_to_the_next_valence_band_eV": 0.0}, "structure": {"cell": {"a": 6.839, "b": 9.768, "c": 8.658, "beta": 122.05}, "sites": [["Zn", "4e", 0.222, 0.2145, 0.1532], ["H", "4e", 0.2218, 0.0784, 0.4], ["H", "4e", 0.3007, 0.0274, -0.0259], ["H", "4e", 0.4316, 0.6587, 0.7874], ["B", "4e", 0.107, 0.6632, 0.2123], ["B", "4e", 0.2345, 0.6717, 0.9858], ["B", "4e", 0.4215, 0.5106, 0.2499], ["O", "4e", 0.0776, 0.7095, 0.0331], ["O", "4e", 0.1281, 0.1531, 0.321], ["O", "4e", 0.2274, 0.7236, 0.8379], ["O", "4e", 0.2273, 0.5351, 0.2684], ["O", "4e", 0.3563, 0.0654, 0.0968], ["O", "4e", 0.395, 0.5746, 0.0864], ["O", "4e", 0.4502, 0.1392, 0.7415]], "relaxed_in": "r²SCAN", "starting_structure": "a measured one from the Crystallography Open Database"}, "ground_state": {"method": "r²SCAN", "program": "dft", "energy_above_hull_meV_per_atom": 1, "magnetic_order": "none"}, "run_times": {"this_property": ["r²SCAN single point with band energies, 5 runs (56 atoms, 20 k-points): from 15 s (bands at 40 k-points) to 70 s (bands at 320 k-points) on 16 vCPUs (AMD EPYC), summing to 3.8 min.", "BoltzTraP2, band interpolation and Boltzmann transport (56 atoms, 7 bands, 407 irreducible k-points): 4 s on 4 vCPUs (Intel Xeon).", "Together these used 60 vCPU-minutes."]}}